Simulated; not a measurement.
{"formula": "Li6CaCeO6", "space_group": "P-31c", "property": "spin–orbit splittings at the band edges", "method": {"name": "r²SCAN with spin–orbit coupling", "program": "dft", "known_error": "In our tests on 11 semiconductors with no atom heavier than tellurium, r²SCAN's split-off energies were typically 5% under the measured ones (in Carrier and Wei, arXiv:cond-mat/0403409), while its gaps are usually too narrow, and its spin splittings have had only one test against measurement (Sakano et al., arXiv:1205.3005)."}, "notes": ["The bands, and so the gap, were made self-consistent with spin–orbit coupling, with no atom moved.", "The crystal has an inversion, which with time reversal keeps every level twofold, so no band's spins are split.", "Coordinates of k are in the reciprocal axes of the conventional cell.", "The remaining notes are on the crystal's structure and ground state.", "The gap in r²SCAN is typically 20 to 30% too narrow, by our tests."], "structure": {"cell": {"a": 5.798, "c": 10.649}, "sites": [["Li", "12i", 0.0594, 0.3684, 0.5638], ["Ca", "2a", 0, 0, 0.25], ["Ce", "2c", "1/3", "2/3", 0.25], ["O", "12i", 0.042, 0.3459, 0.3818]], "relaxed_in": "r²SCAN", "starting_structure": "a calculated one from the Materials Project"}, "values": {"r²SCAN_gap_without_the_coupling_eV": 2.79, "r²SCAN_gap_with_the_coupling_eV": 2.72, "valence_top_at": "M", "conduction_bottom_at": "near k = (0.25, 0.25, 0.17)", "valence_spin_splitting_meV": 0, "valence_spin_splitting_coefficient_α_eV_Å": 0, "conduction_spin_splitting_meV": 0, "conduction_spin_splitting_coefficient_α_eV_Å": 0}, "ground_state": {"method": "r²SCAN", "program": "dft", "energy_above_hull_meV_per_atom": 44, "magnetic_order": "none"}, "notes_on_the_results": {"notes": ["Without the coupling, neither edge is a threefold level that lies clear of the other bands, so no split-off energy is given."]}, "run_times": {"this_property": ["r²SCAN+SOC single point with band energies (28 atoms, 48 k-points, with a search for the band edges over many further k-points): 11 s on 16 vCPUs (Intel Xeon)."]}}